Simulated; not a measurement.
{"formula": "RbBe2PH2", "space_group": "Cmcm", "property": "spin–orbit splittings at the band edges", "method": {"name": "r²SCAN with spin–orbit coupling", "program": "dft", "known_error": "In our tests on 11 semiconductors with no atom heavier than tellurium, r²SCAN's split-off energies were typically 5% under the measured ones (in Carrier and Wei, arXiv:cond-mat/0403409), while its gaps are usually too narrow, and its spin splittings have had only one test against measurement (Sakano et al., arXiv:1205.3005)."}, "notes": ["The bands, and so the gap, were made self-consistent with spin–orbit coupling, with no atom moved.", "The crystal has an inversion, which with time reversal keeps every level twofold, so no band's spins are split.", "Coordinates of k are in the reciprocal axes of the conventional cell.", "The remaining notes are on the crystal's structure and ground state.", "The gap in r²SCAN is typically 20 to 30% too narrow, by our tests."], "values": {"r²SCAN_gap_without_the_coupling_eV": 2.86, "r²SCAN_gap_with_the_coupling_eV": 2.86, "valence_top_at": "Γ", "conduction_bottom_at": "zone-boundary point k = (0, 1, 0)", "valence_spin_splitting_meV": 0, "valence_spin_splitting_coefficient_α_eV_Å": 0, "conduction_spin_splitting_meV": 0, "conduction_spin_splitting_coefficient_α_eV_Å": 0}, "structure": {"cell": {"a": 7.124, "b": 12.525, "c": 4.364}, "sites": [["Rb", "4c", 0, 0.1759, 0.25], ["Be", "8e", 0.3395, 0, 0], ["P", "4c", 0, 0.6181, 0.25], ["H", "8g", 0.214, 0.9551, 0.25]], "relaxed_in": "r²SCAN", "starting_structure": "a calculated one from the Alexandria database"}, "ground_state": {"method": "r²SCAN", "program": "dft", "energy_above_hull_meV_per_atom": 0, "magnetic_order": "none"}, "notes_on_the_results": {"notes": ["Without the coupling, neither edge is a threefold level that lies clear of the other bands, so no split-off energy is given."]}, "run_times": {"this_property": ["r²SCAN+SOC single point with band energies (12 atoms, 48 k-points, with a search for the band edges over many further k-points): 5 s on 16 vCPUs (AMD EPYC)."]}}